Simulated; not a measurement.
{"subject": "A step of wet etching: the Ge–Ge bond of GeH(SiH₃)₂–GeH₃, attacked in water by HO₂⁻, as an oxidant, with 3 further water molecules", "context": "The cluster is a free molecule that stands for one site of SiGe, with no lattice to hold it. The etchant is met in the SC-1 clean. Clusters and etchants are crossed systematically, so this needn't be a workable etch, and one step's rate isn't a film's etch rate.", "cluster_smiles": "[SiH3][GeH:1]([SiH3])[GeH3:2]", "etchant_smiles": "[O-:3][OH:4]", "numbered_atoms": "1 is the centre, 2 leaves it, and 3 or an atom like it attacks, and parts from 4. Protons on N, O, S and halogens are free to move, so the names are of the starting forms.", "total_charge": -1, "method": {"search": "A learned potential (OrbMol-v2), with a correction for the solvent that we fitted to DFT, searched at random for the complexes, intermediates and saddles, with protons passing directly or by way of the other molecules. It kept only paths on which the named etchant breaks the named bond, though a water may bind the centre too, and which leave the cluster's other bonds whole. So an attack by another of the molecules, on another bond or on a capping group may be faster. Most of that search ran on a quicker network that we taught to copy the potential, which then refined the lowest. All structures are closed shells, so no path by way of radicals, or of the solid's own electrons and holes, was searched.", "structures_and_vibrations": "B3LYP-D4 in PySCF, in a C-PCM continuum of water with SMD's radii (but at least 2 Å for metals), then converged the lowest candidates, followed each saddle downhill to both its ends by relaxations in short steps, and gave the vibrations, by differences of its forces. Its basis is def2-SVP on H to F, and def2-TZVP on heavier atoms without the main groups' f functions, with diffuse functions on N, chalcogens and halogens. Every structure, vibration and energy here is from DFT or beyond. ", "energies": "Final energies are single points by PySCF, in the def2-TZVPD basis with density fitting, in SMD's continuum of water at 25 °C, with SMD18's radii for Br and I and at least 2 Å for each metal. Elements past Kr have def2's scalar-relativistic core potentials, and there is no other relativity, no spin–orbit coupling and no counterpoise correction. The second continuum is C-PCM, with 1.2 times the van der Waals radii (1.32 Å for H, and at least 2.4 Å for metals) and no surface tensions. The values in a vacuum are on the same structures. There most ions with two or more negative charges don't bind their last electrons, which only the basis holds in. CCSD(T) is a composite estimate of its basis limit in a vacuum, with ωB97M-V's solvation energy added: Hartree–Fock in quadruple zeta, MP2's correlation extrapolated from triple and quadruple zeta (both by PySCF), and Psi4's DLPNO-CCSD(T) less its local MP2 in triple zeta, with its normal cut-offs, but for a tight one on pairs and looser ones on triples. The bases are jun-cc-pV(n+d)Z for H, B to F and Al to Cl, cc-pwCVnZ for the d block, and aug-cc-pwCVnZ less its highest diffuse shell for the heavier p block, with core potentials from Cu on. The d block's outer cores and the heavier p block's d shells are correlated, and other cores are frozen. On 14 small reactions of ours, the local approximation was 0.014 eV (0.6% of their mean size) from canonical CCSD(T) on average, and at most 0.04 eV (3%), and bound every complex a little too weakly.", "charges_and_bond_orders": "Charges, Wiberg's bond orders (both in intrinsic atomic orbitals) and frontier levels are ωB97M-V's in SMD. Atoms are numbered by their lines in that point's own structure, and angles are in degrees.", "free_energies": "A free energy adds to each method's energy the zero-point and thermal terms of a rigid rotor and harmonic oscillator, with Grimme's free-rotor entropy for soft modes, at 1 mol/L. Each state is the lowest arrangement that was found for it, with no symmetry number or entropy of conformers, so values are for one bond. Changes of conformer and of hydrogen bonds, the moves of protons away from an intermediate's centre or within the reactants' and products' complexes, and a metal's uptake of water are all taken to be fast.", "barriers_and_rates": "The barrier is the largest rise in free energy along the path, from the separate reactants, their complex, or any intermediate that is reached before that rise's top. B3LYP-D4, with estimated thermal terms, judges which minima off the path are so reached. But where such a minimum seemed deep enough to raise the barrier, and its way in lay within about 30 kJ/mol of that top, ωB97M-V at 25 °C settles it for all methods. Every method's barrier is along the path that is lowest by ωB97M-V, which needn't be its own lowest. Rates are Eyring's, with no tunnelling or recrossing. The continuum is that of pure water at 25 °C at every temperature, which is a rough stand-in for a hot or concentrated bath, and its own entropy is counted in the energy. Bringing molecules together costs a gas's entropy here, so a barrier from the separate reactants probably grows too fast with temperature, by roughly 15 kJ/mol in 100 K, and these rates give no reliable activation energy."}, "known_errors": "These calculations missed their check against measurements, in every method. On 31 measured rates of molecules in water, ωB97M-V's barriers are 13 kJ/mol (17%) off on average, which is over a hundredfold in rate. It orders 49 of 53 clearly different pairs of molecules' rates rightly, but its differences are about as far off as the measured ones are large. Against 19 etch rates of Si, Ge and their compounds, each taken as one site's barrier, it's 27 kJ/mol (30%) off, and orders only 16 of 21 clear pairs rightly, so it doesn't predict selectivities. Its 22 activation energies are 30 kJ/mol (51%) too low on average. No molecule tested an oxidation, fluoride's attack on Si, or any bond of Si or Ge but Si–O, and nothing tested HfO₂, ZrO₂, a low-k film or any III–V compound but AlN. For bonds of Ge, ωB97M-V rightly makes SiGe slower than Si in TMAH, but with a barrier 40 kJ/mol (46%) too high. That of Ge in H₂O₂ is 57 (83%) too high, which wrongly makes it slower than Si there, though it really etches far faster. In our oxidations by peroxides, ωB97M-V is on average 14 kJ/mol (about 12% of the barrier) above CCSD(T) at 100 highest saddles whose O–O is over 1.7 Å, by up to 49, but on average level with it at 292 shorter ones. So a barrier with a long O–O is probably too high, and its choice between two mechanisms with unlike O–O lengths is unreliable. The products' complex is the lowest oxidised form that was found, which may lie further steps beyond the last saddle. In our own tests, three new searches in place of the one, with an earlier and less thorough way of following them up, moved 102 barriers by 4 kJ/mol (6%) on average, 13 of them by over 10, and by at most 26. Converging and vibrating the structures again in a triple-zeta basis on every atom moved 21 smaller cases' barriers by 1.2 kJ/mol (1.4%) on average, and by at most 4. The forces leave out the grid's response. Adding it, on a finer grid, moved 34 structures' free energies by 0.3 kJ/mol on average (0.4% of a typical barrier), and by at most 3.", "separate_reactants": {"about": "The zero of every level is the cluster alone at 1 mol/L, and the etchant together with its waters at 1 mol/L, each in the continuum. The etchant's waters are arranged as in a further search, for forms with fewer hydrogen bonds, whose softer vibrations lower the free energy. ", "cluster": {"centre": "Ge2", "centre's_charge": -0.08, "centre's_neighbours": [{"atoms": "Ge2–Ge4", "group": "GeH₃, which leaves", "length_ang": 2.44, "bond_order": 0.99, "charge": 0.29}, {"atoms": "Ge2–Si1", "group": "SiH₃", "length_ang": 2.39, "bond_order": 0.99, "charge": 0.45, "angle_from_the_leaving_atom": 110}, {"atoms": "Ge2–Si3", "group": "SiH₃", "length_ang": 2.39, "bond_order": 0.99, "charge": 0.45, "angle_from_the_leaving_atom": 110}, {"atoms": "Ge2–H8", "group": "H", "length_ang": 1.547, "bond_order": 0.96, "charge": -0.06, "angle_from_the_leaving_atom": 109}], "highest_filled_eV": -9.432, "lowest_empty_eV": 1.057}, "etchant_with_its_waters": {"molecules": "HO₂⁻ + 3 H₂O", "highest_filled_eV": -8.871, "imaginary_modes_counted_as_real_per_cm": ["54i"]}}, "mechanism": "oxidation in several steps", "lowest_path_found": [{"point": "the reactants' complex", "molecules": "Ge₂Si₂H₁₀ + HO₂⁻ + 3 H₂O", "free_energy_at_25_C_kJ_per_mol": {"ωB97M-V": 34.2, "PBE0-D3(BJ)": 34.7, "r²SCAN-D4": 34.2, "LC-ωPBE-D3(BJ)": 35.6, "ωB97M-V in C-PCM": 46.0}, "energy_without_thermal_terms_by_ωB97M-V_kJ_per_mol": -26.8, "centre": "Ge2", "centre's_charge": -0.08, "centre's_neighbours": [{"atoms": "Ge2–Ge4", "group": "GeH₃, which leaves", "length_ang": 2.441, "bond_order": 0.99, "charge": 0.29}, {"atoms": "Ge2–Si1", "group": "SiH₃", "length_ang": 2.393, "bond_order": 0.99, "charge": 0.45, "angle_from_the_leaving_atom": 109}, {"atoms": "Ge2–Si3", "group": "SiH₃", "length_ang": 2.39, "bond_order": 0.99, "charge": 0.44, "angle_from_the_leaving_atom": 114}, {"atoms": "Ge2–H13", "group": "H", "length_ang": 1.549, "bond_order": 0.96, "charge": -0.06, "angle_from_the_leaving_atom": 108}]}, {"point": "saddle 1", "what": "Between the two ends of its descents, Ge4–O5 forms and Ge2–Ge4 breaks.", "unstable_mode_per_cm": "33i", "that_mode_mostly_changes": ["Ge2–Ge4"], "free_energy_at_25_C_kJ_per_mol": {"ωB97M-V": 94.7, "PBE0-D3(BJ)": 105.9, "r²SCAN-D4": 102.5, "LC-ωPBE-D3(BJ)": 122.0, "ωB97M-V in C-PCM": 93.0}, "energy_without_thermal_terms_by_ωB97M-V_kJ_per_mol": 32.5, "centre": "Ge2", "centre's_charge": -0.54, "centre's_neighbours": [{"atoms": "Ge2–Ge4", "group": "GeH₃(O), which leaves", "length_ang": 3.734, "bond_order": 0.06, "charge": 0.79}, {"atoms": "Ge2–Si1", "group": "SiH₃", "length_ang": 2.431, "bond_order": 1.03, "charge": 0.34, "angle_from_the_leaving_atom": 100}, {"atoms": "Ge2–Si3", "group": "SiH₃", "length_ang": 2.435, "bond_order": 1.02, "charge": 0.33, "angle_from_the_leaving_atom": 79}, {"atoms": "Ge2–H13", "group": "H", "length_ang": 1.604, "bond_order": 0.94, "charge": -0.13, "angle_from_the_leaving_atom": 165}]}, {"point": "intermediate 1", "what": "an intermediate with the bond broken and nothing in its place", "molecules": "GeSi₂H₇⁻ + GeH₄O₂ + 3 H₂O", "free_energy_at_25_C_kJ_per_mol": {"ωB97M-V": 80.7, "PBE0-D3(BJ)": 84.7, "r²SCAN-D4": 82.7, "LC-ωPBE-D3(BJ)": 104.2, "ωB97M-V in C-PCM": 75.1}, "energy_without_thermal_terms_by_ωB97M-V_kJ_per_mol": 8.9, "centre": "Ge2", "centre's_charge": -0.53, "centre's_neighbours": [{"atoms": "Ge2–Ge4", "group": "GeH₃(O), which leaves", "length_ang": 4.333, "bond_order": 0, "charge": 0.81}, {"atoms": "Ge2–Si1", "group": "SiH₃", "length_ang": 2.427, "bond_order": 1.03, "charge": 0.35, "angle_from_the_leaving_atom": 76}, {"atoms": "Ge2–Si3", "group": "SiH₃", "length_ang": 2.427, "bond_order": 1.03, "charge": 0.34, "angle_from_the_leaving_atom": 84}, {"atoms": "Ge2–H13", "group": "H", "length_ang": 1.6, "bond_order": 0.94, "charge": -0.13, "angle_from_the_leaving_atom": 170}]}, {"point": "saddle 2", "what": "Between the two ends of its descents, Ge2–O5 forms and O5–O6 breaks.", "unstable_mode_per_cm": "495i", "that_mode_mostly_changes": ["O5–O6", "Ge2–O5"], "free_energy_at_25_C_kJ_per_mol": {"ωB97M-V": 129.1, "PBE0-D3(BJ)": 126.2, "r²SCAN-D4": 95.7, "LC-ωPBE-D3(BJ)": 168.2, "ωB97M-V in C-PCM": 128.6}, "energy_without_thermal_terms_by_ωB97M-V_kJ_per_mol": 71.0, "centre": "Ge2", "centre's_charge": -0.47, "centre's_neighbours": [{"atoms": "Ge2–Ge4", "group": "GeH₃(O), which leaves", "length_ang": 5.372, "bond_order": 0, "charge": 0.83}, {"atoms": "Ge2–Si1", "group": "SiH₃", "length_ang": 2.418, "bond_order": 1.02, "charge": 0.35, "angle_from_the_leaving_atom": 133}, {"atoms": "Ge2–Si3", "group": "SiH₃", "length_ang": 2.414, "bond_order": 1.03, "charge": 0.35, "angle_from_the_leaving_atom": 116}, {"atoms": "Ge2–O5", "group": "OH(O)", "length_ang": 2.794, "bond_order": 0.15, "charge": -0.43, "hydrogen_bonds_accepted": 0, "angle_from_the_leaving_atom": 14}, {"atoms": "Ge2–H13", "group": "H", "length_ang": 1.587, "bond_order": 0.95, "charge": -0.12, "angle_from_the_leaving_atom": 108}], "other_changing_bonds": [{"atoms": "O5–O6", "length_ang": 1.623, "bond_order": 0.85}]}, {"point": "the products' complex", "molecules": "GeSi₂H₇O⁻ + GeH₄O + 3 H₂O", "free_energy_at_25_C_kJ_per_mol": {"ωB97M-V": -294.8, "PBE0-D3(BJ)": -287.3, "r²SCAN-D4": -298.1, "LC-ωPBE-D3(BJ)": -293.0, "ωB97M-V in C-PCM": -293.7}, "energy_without_thermal_terms_by_ωB97M-V_kJ_per_mol": -363.4, "centre": "Ge2", "centre's_charge": 0.49, "centre's_neighbours": [{"atoms": "Ge2–Ge4", "group": "GeH₃(O), which leaves", "length_ang": 4.735, "bond_order": 0, "charge": 0.81}, {"atoms": "Ge2–Si1", "group": "SiH₃", "length_ang": 2.404, "bond_order": 0.96, "charge": 0.38}, {"atoms": "Ge2–Si3", "group": "SiH₃", "length_ang": 2.404, "bond_order": 0.96, "charge": 0.38}, {"atoms": "Ge2–O6", "group": "O", "length_ang": 1.787, "bond_order": 0.86, "charge": -0.95, "hydrogen_bonds_accepted": 3}, {"atoms": "Ge2–H13", "group": "H", "length_ang": 1.557, "bond_order": 0.92, "charge": -0.11}]}], "barrier": {"at_25_C_kJ_per_mol": {"ωB97M-V": 129.1, "PBE0-D3(BJ)": 126.2, "r²SCAN-D4": 102.5, "LC-ωPBE-D3(BJ)": 168.2, "ωB97M-V in C-PCM": 128.6}, "range_over_the_methods_kJ_per_mol": 65.7, "that_range_as_percent_of_ωB97M-V's_barrier": 51, "by_ωB97M-V_it_runs": "from the separate reactants to saddle 2", "its_parts_by_ωB97M-V_kJ_per_mol": {"energy_in_a_vacuum": 15.1, "the_continuum": 55.9, "zero_point_energy": 4.2, "thermal_enthalpy": 0.0, "minus_T_times_entropy": 53.9}, "the_same_rise_by_the_structures'_B3LYP-D4_kJ_per_mol": 129.3}, "rates": [{"celsius": 25, "barrier_by_ωB97M-V_kJ_per_mol": 129.1, "log10_of_the_rate_per_second_with_1_mol_per_L_of_etchant": {"ωB97M-V": -9.8, "PBE0-D3(BJ)": -9.3, "r²SCAN-D4": -5.2, "LC-ωPBE-D3(BJ)": -16.7, "ωB97M-V in C-PCM": -9.7}, "log10_of_the_dilute_rate_constant_from_the_separate_reactants_by_ωB97M-V_L_per_mol_s": -9.8}, {"celsius": 80, "barrier_by_ωB97M-V_kJ_per_mol": 138.8, "log10_of_the_rate_per_second_with_1_mol_per_L_of_etchant": {"ωB97M-V": -7.7, "PBE0-D3(BJ)": -7.2, "r²SCAN-D4": -3.7, "LC-ωPBE-D3(BJ)": -13.5, "ωB97M-V in C-PCM": -7.6}}], "another_path": {"mechanism": "oxidation in one step", "points": ["the reactants' complex", {"point": "saddle 3", "what": "Between the two ends of its descents, Ge2–O6 forms, Ge4–O6 forms, Ge2–Ge4 breaks, O5–O6 breaks and H21 moves from O7 to O5.", "unstable_mode_per_cm": "440i", "that_mode_mostly_changes": ["O5–O6", "Ge2–O6"], "free_energy_at_25_C_kJ_per_mol": {"ωB97M-V": 130.2, "PBE0-D3(BJ)": 118.4, "r²SCAN-D4": 90.8, "LC-ωPBE-D3(BJ)": 163.6, "ωB97M-V in C-PCM": 121.8}, "energy_without_thermal_terms_by_ωB97M-V_kJ_per_mol": 65.1, "centre": "Ge2", "centre's_charge": -0.19, "centre's_neighbours": [{"atoms": "Ge2–Ge4", "group": "GeH₃(O), which leaves", "length_ang": 2.734, "bond_order": 0.5, "charge": 0.59}, {"atoms": "Ge2–Si1", "group": "SiH₃", "length_ang": 2.394, "bond_order": 1.01, "charge": 0.4, "angle_from_the_leaving_atom": 124}, {"atoms": "Ge2–Si3", "group": "SiH₃", "length_ang": 2.397, "bond_order": 1.01, "charge": 0.4, "angle_from_the_leaving_atom": 116}, {"atoms": "Ge2–O6", "group": "O(Ge)(O)", "length_ang": 2.556, "bond_order": 0.2, "charge": -0.56, "hydrogen_bonds_accepted": 0, "angle_from_the_leaving_atom": 42}, {"atoms": "Ge2–H13", "group": "H", "length_ang": 1.577, "bond_order": 0.92, "charge": -0.12, "angle_from_the_leaving_atom": 103}], "other_changing_bonds": [{"atoms": "Ge4–O6", "length_ang": 1.924, "bond_order": 0.55}, {"atoms": "O5–O6", "length_ang": 1.625, "bond_order": 0.81}], "other_imaginary_modes_counted_as_real_per_cm": ["32i"]}, "the products' complex"], "barrier_at_25_C_kJ_per_mol": {"ωB97M-V": 130.2, "PBE0-D3(BJ)": 118.4, "r²SCAN-D4": 90.8, "LC-ωPBE-D3(BJ)": 163.6, "ωB97M-V in C-PCM": 121.8}}, "net_reaction": {"about": "That bond's reaction with the neutral reagent, between separate molecules in the continuum with no explicit water, each at 1 mol/L but for water, which is pure. The path's own products may differ from these, as by taking up water. Against eight measured equilibria, ωB97M-V's net reactions are 28 kJ/mol (109%) too favourable for the four in which HF replaces a borate's OH, and 6 (47%) off on average for the rest.", "smiles": "OO + [SiH3][GeH]([SiH3])[GeH3] >> O + [SiH3][GeH]([SiH3])[O][GeH3]", "free_energy_at_25_C_kJ_per_mol": {"ωB97M-V": -329.8, "PBE0-D3(BJ)": -313.9, "r²SCAN-D4": -323.1, "LC-ωPBE-D3(BJ)": -327.6, "CCSD(T)": -334.6, "ωB97M-V in C-PCM": -324.7}, "energy_without_thermal_terms_by_ωB97M-V_kJ_per_mol": -342.6}, "starts_in_the_search": 7475, "series": ["GeH–GeH₃, with SiH₃ or GeH₃ on the centre, in which what changes is the number of GeH₃ groups on the centre", "GeH(SiH₃)₂–GeH₃ with each etchant"], "structures_ang": {"the separate cluster": ["Si 0.939 -1.906 0.818", "Ge -0.486 -0.023 0.448", "Si 0.721 2.012 0.784", "Ge -1.411 -0.095 -1.809", "H 0.193 -3.178 0.631", "H 1.500 -1.887 2.195", "H 2.068 -1.877 -0.148", "H -1.654 -0.079 1.461", "H 1.845 2.096 -0.185", "H -0.163 3.190 0.580", "H 1.283 2.078 2.159", "H -2.207 -1.397 -2.033", "H -0.274 -0.036 -2.849", "H -2.354 1.102 -2.052"], "the reactants' complex": ["Si -2.691 -2.952 -1.417", "Ge -1.151 -1.140 -1.153", "Si 0.912 -1.990 -0.299", "Ge -2.183 0.574 0.246", "O 1.379 1.772 0.630", "O 0.810 3.069 0.998", "O 0.900 0.295 2.748", "O 3.969 2.113 0.970", "O 1.338 1.790 -2.000", "H -2.123 -4.018 -2.285", "H -3.002 -3.548 -0.091", "H -3.963 -2.479 -2.025", "H -0.895 -0.527 -2.552", "H 1.962 -0.946 -0.210", "H 0.694 -2.576 1.049", "H 1.401 -3.071 -1.198", "H -1.970 0.276 1.744", "H -3.704 0.613 -0.018", "H -1.619 1.975 -0.067", "H -0.140 2.934 0.837", "H -0.020 0.008 2.658", "H 1.072 0.848 1.922", "H 4.127 1.997 1.918", "H 2.974 1.990 0.859", "H 1.331 1.759 -0.992", "H 0.592 1.236 -2.271"], "saddle 1": ["Si -0.867 -2.368 3.708", "Ge -0.577 -3.318 1.489", "Si 1.682 -2.426 1.313", "Ge -1.178 -0.266 -0.577", "O -0.618 1.488 -0.920", "O 0.081 1.518 -2.192", "O 2.473 0.946 -1.102", "O -2.316 3.701 -1.229", "O -0.387 4.032 -3.333", "H -1.088 -0.887 3.648", "H -2.086 -2.892 4.410", "H 0.229 -2.533 4.720", "H -0.067 -4.731 2.051", "H 1.693 -0.928 1.196", "H 2.396 -2.882 0.075", "H 2.656 -2.705 2.419", "H 0.007 -1.124 -1.015", "H -1.436 -0.167 0.926", "H -2.438 -0.506 -1.420", "H 1.018 1.339 -1.896", "H 3.079 0.444 -1.670", "H 2.257 0.333 -0.377", "H -1.820 2.883 -1.007", "H -1.816 4.036 -2.000", "H -0.717 3.875 -4.231", "H -0.163 3.138 -2.988"], "intermediate 1": ["Si -2.173 -2.658 -0.974", "Ge -2.155 -0.389 -0.114", "Si -0.972 0.472 -2.050", "Ge 1.730 -1.967 0.978", "O 1.938 0.171 2.622", "O 2.235 -0.199 1.252", "O 0.217 3.405 0.595", "O -0.424 1.333 2.304", "O 2.242 1.910 -0.479", "H -2.733 -2.878 -2.348", "H -0.799 -3.250 -1.034", "H -2.948 -3.606 -0.108", "H -3.601 -0.028 -0.698", "H 0.477 0.089 -2.032", "H -1.436 0.071 -3.420", "H -0.955 1.971 -2.093", "H 2.682 -2.814 1.834", "H 1.956 -2.109 -0.530", "H 0.269 -2.070 1.420", "H 0.950 2.912 0.146", "H -0.477 3.480 -0.078", "H 1.036 0.609 2.527", "H -0.982 0.748 1.734", "H -0.246 2.117 1.727", "H 1.928 1.544 -1.321", "H 2.239 1.138 0.138"], "saddle 2": ["Si -3.501 0.422 -1.308", "Ge -1.143 0.500 -1.834", "Si -0.965 -1.729 -2.744", "Ge 3.166 2.279 0.836", "O 1.129 0.772 -0.232", "O 2.154 0.758 1.027", "O 2.024 -2.049 1.080", "O -0.753 -1.627 1.606", "O 0.235 0.582 2.967", "H -4.450 -0.008 -2.386", "H -3.749 -0.522 -0.173", "H -4.025 1.743 -0.839", "H -1.233 1.306 -3.198", "H -1.125 -2.750 -1.662", "H -1.936 -2.138 -3.810", "H 0.385 -1.995 -3.333", "H 4.170 2.174 1.995", "H 2.216 3.478 0.967", "H 3.834 2.207 -0.545", "H 2.246 -1.095 1.048", "H 1.053 -2.038 1.221", "H 0.258 0.802 0.215", "H -1.124 -1.267 0.786", "H -0.492 -0.831 2.129", "H 0.613 0.330 3.823", "H 1.012 0.696 2.365"], "the products' complex": ["Si -0.205 -2.452 -2.017", "Ge 0.021 -1.870 0.304", "Si 2.329 -1.697 0.956", "Ge 1.386 2.655 0.593", "O 0.567 1.575 -0.604", "O -0.780 -0.294 0.565", "O -3.006 0.159 -0.690", "O -0.774 0.634 3.010", "O -1.729 2.330 -1.939", "H 0.422 -3.768 -2.320", "H 0.452 -1.421 -2.865", "H -1.640 -2.520 -2.410", "H -0.674 -2.954 1.180", "H 2.992 -3.030 0.920", "H 3.067 -0.793 0.036", "H 2.453 -1.155 2.336", "H 0.319 3.279 1.516", "H 2.389 1.820 1.411", "H 2.095 3.723 -0.254", "H 0.050 0.825 -0.134", "H -2.145 -0.072 -0.193", "H -3.154 -0.583 -1.295", "H -0.769 0.270 2.065", "H -0.537 1.568 2.912", "H -2.277 1.598 -1.576", "H -0.855 2.172 -1.508"], "saddle 3": ["Si 2.565 0.505 1.872", "Ge 1.361 -1.363 0.980", "Si 1.876 -1.358 -1.360", "Ge -1.222 -1.956 1.648", "O -2.182 0.809 0.808", "O -0.906 -0.184 0.971", "O -0.599 2.839 -0.014", "O -2.657 0.032 -1.821", "O -0.706 1.828 -2.565", "H 4.045 0.481 1.672", "H 2.344 0.651 3.340", "H 2.076 1.769 1.246", "H 2.158 -2.612 1.520", "H 3.303 -1.635 -1.704", "H 1.552 -0.033 -1.966", "H 1.064 -2.368 -2.100", "H -2.767 -1.696 1.761", "H -1.151 -3.226 0.745", "H -0.816 -2.333 3.104", "H -2.479 0.517 -0.087", "H -1.179 2.123 0.366", "H 0.273 2.690 0.382", "H -3.493 0.294 -2.235", "H -1.983 0.662 -2.179", "H 0.111 1.328 -2.715", "H -0.588 2.236 -1.669"]}, "run_times": ["search by a learned potential (OrbMol-v2) plus a model of solvation (26 atoms): 819 s on 32 vCPUs (Intel Xeon).", "convergence of saddles, with the descents to their ends, by B3LYP-D4 in C-PCM water, in PySCF, 5 runs (26 atoms): 363 to 1,410 s each on 8 vCPUs (AMD EPYC).", "relaxation of the lowest candidates by B3LYP-D4 in C-PCM water, in PySCF, 4 runs (15 to 26 atoms): 208 to 748 s each on 8 vCPUs (AMD EPYC, Intel Xeon).", "vibrations by B3LYP-D4 in C-PCM water, in PySCF, 9 runs (14 to 26 atoms): 140 to 2,155 s each on 16 vCPUs (AMD EPYC, Intel Xeon).", "def2-TZVPD single points in PySCF, in four functionals in SMD water, and in ωB97M-V also in C-PCM and a vacuum, 13 runs (3 to 26 atoms): 18 to 1,313 s each on 4 vCPUs (AMD EPYC, Intel Xeon).", "search by a learned potential (OrbMol-v2) plus a model of solvation, 3 runs (12 to 15 atoms): 28 to 329 s each on 16 vCPUs (AMD EPYC).", "relaxation of the lowest candidates by B3LYP-D4 in C-PCM water, in PySCF, 4 runs (3 to 14 atoms): 17 to 139 s each on 4 vCPUs (AMD EPYC).", "vibrations by B3LYP-D4 in C-PCM water, in PySCF, 3 runs (3 to 12 atoms): 7 to 170 s each on 4 vCPUs (AMD EPYC).", "search by a learned potential (OrbMol-v2) plus a model of solvation, 2 runs (3 to 4 atoms): 10 to 60 s each on 4 vCPUs (AMD EPYC)."]}